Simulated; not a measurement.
{"formula": "NaNbO3", "space_group": "Pmn2_1", "property": "effective masses", "method": {"name": "r²SCAN without spin–orbit coupling or phonons, as the bare bands' conductivity masses, averaged over each edge's carriers at 300 K", "program": "The DFT code and BoltzTraP2 26.3.1", "known_error": "We have no test on bands as narrow as its holes', whose masses depend strongly on the functional, and whose real carriers often hop as small polarons, while in our tests the electrons' masses of 12 semiconductors were 8% off HSE06's."}, "notes": ["A carrier's mass is the harmonic mean over directions.", "The distance to the next band is the least at one k-point, among the states within 0.1 eV of the edge.", "The remaining notes are on the crystal's structure and ground state.", "The gap in r²SCAN is typically 20 to 30% too narrow, by our tests."], "structure": {"cell": {"a": 7.755, "b": 5.549, "c": 5.504}, "sites": [["Na", "2a", 0, 0.2131, 0], ["Na", "2a", 0, 0.7334, 0.4925], ["Nb", "4b", 0.2462, 0.7443, 0.0042], ["O", "2a", 0, 0.2628, 0.5398], ["O", "2a", 0, 0.7667, 0.9089], ["O", "4b", 0.2154, 0.959, 0.2661], ["O", "4b", 0.2165, 0.457, 0.1826]], "relaxed_in": "r²SCAN", "starting_structure": "a calculated one from the Materials Project"}, "values": {"electron_mass_mₑ": 0.71, "electron_masses_by_direction_mₑ": {"along a": 0.42, "along c": 1.0, "along b": 1.2}, "electron_density_of_states_mass_mₑ": 0.78, "effective_density_of_conduction_states_at_300_K_per_cm3": 1.7e+19, "conduction_bottom_at": "Γ", "distance_to_the_next_conduction_band_eV": 0.18, "hole_mass_mₑ": 3.6, "hole_masses_by_direction_mₑ": {"along a": 2.4, "along c": 4.6, "along b": 4.7}, "hole_density_of_states_mass_mₑ": 6.5, "effective_density_of_valence_states_at_300_K_per_cm3": 4.1e+20, "valence_top_at": "Γ", "distance_to_the_next_valence_band_eV": 0.0}, "ground_state": {"method": "r²SCAN", "program": "dft", "energy_above_hull_meV_per_atom": 0, "magnetic_order": "none"}, "run_times": {"this_property": ["r²SCAN single point with band energies, 6 runs (20 atoms, 36 k-points): from 11 s (bands at 50 k-points) to 36 s (bands at 320 k-points) on 16 vCPUs (AMD EPYC), summing to 2.1 min.", "BoltzTraP2, band interpolation and Boltzmann transport (20 atoms, 10 bands, 661 irreducible k-points): 18 s on 4 vCPUs (AMD EPYC).", "Together these used 35 vCPU-minutes."]}}